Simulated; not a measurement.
{"formula": "Ba2Cu2HfSe5", "space_group": "C2/m", "property": "effective masses", "method": {"name": "r²SCAN+rVV10 without spin–orbit coupling or phonons, as the bare bands' conductivity masses, averaged over each edge's carriers at 300 K", "program": "The DFT code and BoltzTraP2 26.3.1"}, "notes": ["A carrier's mass is the harmonic mean over directions.", "The distance to the next band is the least at one k-point, among the states within 0.1 eV of the edge.", "Coordinates of k are in the reciprocal axes of the conventional cell.", "The remaining notes are on the crystal's structure and ground state.", "r²SCAN+rVV10 puts Cu's and Ag's filled d levels too high, so such a compound's gap is typically 0.6 to 1.1 eV too narrow, and can close."], "caution": "Some of these results are doubtful; see the notes after them.", "structure": {"cell": {"a": 14.04, "b": 4.093, "c": 9.504, "beta": 115.76}, "sites": [["Ba", "4i", 0.1759, 0, 0.7024], ["Cu", "4i", 0.4499, 0, 0.7147], ["Hf", "2a", 0, 0, 0], ["Se", "2d", 0, 0.5, 0.5], ["Se", "4i", 0.1454, 0, 0.2996], ["Se", "4i", 0.3864, 0, 0.0511]], "relaxed_in": "r²SCAN+rVV10", "starting_structure": "a calculated one, made by putting other elements into a structure from the Materials Project or the Crystallography Open Database and relaxing it with the learned potential PET-OMat"}, "values": {"electron_mass_mₑ": 0.44, "electron_masses_by_direction_mₑ": {"along b": 0.23, "at 13° from [10−1]": 0.49, "at 11° from [101]": 2.9}, "electron_density_of_states_mass_mₑ": 0.63, "effective_density_of_conduction_states_at_300_K_per_cm3": 1.2e+19, "conduction_bottom_at": "zone-boundary point k = (1, 0, 0)", "distance_to_the_next_conduction_band_eV": 1.39, "hole_mass_mₑ": 0.64, "hole_masses_by_direction_mₑ": {"along b": 0.35, "at 17° from [10−1]": 1.0, "at 7° from [101]": 1.2}, "hole_density_of_states_mass_mₑ": 0.7, "effective_density_of_valence_states_at_300_K_per_cm3": 1.5e+19, "valence_top_at": "Γ", "distance_to_the_next_valence_band_eV": 0.04}, "ground_state": {"method": "r²SCAN+rVV10", "program": "dft", "energy_above_hull_meV_per_atom": 0, "magnetic_order": "none"}, "notes_on_the_results": {"notes": ["The gap of these bands, 0.21 eV, is well under HSE06's with spin–orbit coupling, 0.68, so a light band's mass is probably too light."], "on_the_method": {"known_error": "These bands' gap is far from HSE06's, which our tests don't cover, and a light band's mass can then be off by a factor of two or more."}}, "run_times": {"this_property": ["r²SCAN+rVV10 single point with band energies, 6 runs (10 atoms, 108 k-points): from 11 s (bands at 69 k-points) to 19 s (bands at 320 k-points) on 16 vCPUs (AMD EPYC), summing to 95 s.", "BoltzTraP2, band interpolation and Boltzmann transport (10 atoms, 4 bands, 600 irreducible k-points): 33 s on 4 vCPUs (AMD EPYC).", "Together these used 28 vCPU-minutes."]}}